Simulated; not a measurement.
{"fragment": "CH3CH2O", "formula": "C2H5O", "covered_by": "CH2CHCHCH2*, 2 in the cell, or 1.8 a nm²", "face": "Mo(110)", "about": "Part of a network of reactions for the thermal atomic layer deposition of Mo on itself. The slab was cut from the crystal at rev-vdW-DF2's lattice (a = 3.149 Å), and is 6.7 Å thick, with its lowest 50% of atoms held. In rev-vdW-DF2's tests of this slab with Cl, CO and an adatom, a finer k-mesh than the energies' moved an energy of adsorption by up to 0.03 eV (1.5%), a wider cell (where the site was the same) by 0.02 eV (0.8%), and more held layers by 0.02 eV (0.9%), where the percentages are of those energies' mean size. ", "method": "Plane-wave PAW DFT in our DFT code. rev-vdW-DF2 made the structures and vibrations, from starts that learned potentials proposed, and r²SCAN+rVV10, optB88-vdW and RPBE are single points on those structures. optB88-vdW is close kin to rev-vdW-DF2, so their agreement shows little. RPBE has no dispersion, so it binds large fragments too weakly, to the slab and to each other. A star marks what is adsorbed. Energies are electronic, with no zero-point energy unless they say so. PET-MAD ran with D3 dispersion. The slab is Mo64, with its lowest 32 atoms held, in a cell of 1.12 nm² by 25 Å, with a dipole correction. Its k-mesh is 2×2 shifted for structures and 3×3 for energies, which are extrapolated from a Gaussian smearing of 0.2 eV. Each energy had a search for lower electronic states. rev-vdW-DF2's also tested for a magnet, and the other methods have spin only where it found one. In a bond or a structure the slab's atoms are marked (s) and the layer's (l), and z is from the slab's highest atom under the layer alone. Atoms count as bonded within 1.22 times the sum of their covalent radii plus 0.1 Å, and hollows of different stacking aren't told apart. Wavenumbers are with the slab held still, so by the reduced mass the stretch of a bond to one of its atoms is too low, by up to about half where that atom is much the lighter. The layer is held still too, so the stretch of a heavy atom's bond to one of its light atoms can be several times too low. The layer's copies are spectators, and whatever the equation names is added to them. Every structure has that same count, which stay whole on the slab but are arranged anew, and its energy is taken against the layer alone, as its own search arranged it, which needn't be the lowest way. What is added can squeeze the spectators into the rest of a small cell, which can cost more than on a wide face at this coverage. Only a metal atom that is added, bare or in a complex, may bond to spectators, and not if one of its ligands is their like. Any other bond to one counts as another species, and so as another step. Whether such a layer would form, or last at a process's temperature, isn't tested here.", "the_layer_alone_in_rev-vdW-DF2": {"copies_by_their_bonds": {"C to 2 Mo (×4); H to 1 Mo": 1, "C to 1 Mo; C to 2 Mo (×2); C to 3 Mo; H to 1 Mo (×2)": 1}}, "known_errors": ["Against 9 binding energies of H, O and small molecules on Ru, Rh and Ir, derived from measurements, the mean absolute error was 0.33 eV (29% of the mean size) in rev-vdW-DF2, 0.49 (43%) in r²SCAN+rVV10, 0.33 (29%) in optB88-vdW and 0.29 (25%) in RPBE. In rev-vdW-DF2, all of them were too strong. RPBE's error is mostly that of NH₃ and two alkanes, which it binds too weakly or not at all. In rev-vdW-DF2, 7 differences between them of over 0.2 eV (0.61 on average) were 25% off, and 100% had the right sign. So rev-vdW-DF2 missed our pass mark (0.2 eV and 25%, with differences under 50% off and 85% right in sign). Trends between faces are barely tested. No measured case had a halogen, a precursor or a large ligand, or was on Mo or a compound.", "That check is of clean faces. Among spectators only two values were checked, water's binding among O on Ru and CO's barrier to burning among O on Rh (with 0.44 of a layer, against the measured 0.5), and the mean absolute error was 0.18 eV (20% of the mean size) in rev-vdW-DF2, 0.33 (37%) in r²SCAN+rVV10, 0.18 (21%) in optB88-vdW and 0.27 (30%) in RPBE. These are too few for a pass.", "A lower arrangement may exist. A fragment that is no step's reactant has seldom had such a start.", "Of 161 random states and tops on covered faces, a search twice as long from another seed found one lower by over 0.1 eV for 29 (18%), by 1.12 eV at most, and only a higher one for 25. It found one for 1 of the 2 that had none.", "In 14 random cases with no spin in the narrower cells, VASP's r²SCAN+rVV10 gave the saddles' heights over their two ends within 0.008 eV of this program's on average (1.0% of their mean size), and 0.04 eV at worst."], "search": "The learned potential PET-MAD relaxed 72 starts, and then 32 changes to the lowest. Another learned potential relaxed the lowest again. DFT relaxed 4 of the proposed structures.", "reaction": "2 CH4(g) + H2O(g) → CH3CH2O* + 2.5 H2(g)", "its_energy_eV": {"covered": {"rev-vdW-DF2": -0.06, "r²SCAN+rVV10": -0.03, "optB88-vdW": -0.18, "RPBE": 1.17, "range": "1.35 eV, 375% of their mean size (0.15 eV without RPBE)", "signs": "differ, but only by RPBE's"}, "clean": {"rev-vdW-DF2": -0.16, "r²SCAN+rVV10": -0.14, "optB88-vdW": -0.27, "RPBE": 0.97}}, "rise_from_the_clean_face_eV": {"rev-vdW-DF2": 0.1, "r²SCAN+rVV10": 0.11, "optB88-vdW": 0.09, "RPBE": 0.2, "range": "0.11 eV, 88% of their mean size (0.02 eV without RPBE)", "signs": "agree"}, "in_rev-vdW-DF2": {"bonded": "O to 3 Mo", "bonded_on_the_clean_face": "O to 3 Mo", "bonds_to_the_slab_Å": {"O8–Mo(s)": [2.15, 2.22, 2.23]}, "own_bonds_Å": {"C1–H2": 1.1, "C1–H3": 1.1, "C1–H4": 1.1, "C1–C5": 1.51, "C5–H6": 1.1, "C5–H7": 1.1, "C5–O8": 1.45}, "bader_charge_e": -0.65, "bader_charges_e": {"C1": 0.01, "H2": 0.0, "H3": -0.0, "H4": 0.01, "C5": 0.46, "H6": 0.01, "H7": 0.01, "O8": -1.15}, "work_function_eV": {"the_layer_alone": 3.86, "with_it": 3.5}, "wavenumbers_cm-1": "54 84 103 208 226 272 314 488 788 858 994 1072 1127 1250 1326 1350 1420 1427 1444 2909 2921 2951 2991 3004", "to_the_nearest_spectators_Å": ["H6–H(l) 2.23", "H7–H(l) 2.85"], "structure_Å": "C1 0.00 0.00 3.37; H2 0.95 0.46 3.05; H3 0.00 -1.05 3.05; H4 -0.06 0.03 4.46; C5 -1.18 0.74 2.76; H6 -2.13 0.28 3.07; H7 -1.18 1.80 3.06; O8 -1.12 0.70 1.32; Mo(s) -1.44 -1.01 -0.09; Mo(s) -2.40 1.61 -0.15; Mo(s) 0.38 1.51 -0.10; H(l) -4.31 0.54 2.67; H(l) -0.70 4.28 1.73"}, "run_times": ["a search for a fragment's layers with the learned potential PET-MAD (114 atoms): 840 s on 16 vCPUs (AMD EPYC).", "anneals by molecular dynamics, and relaxations with a learned potential, and not DFT (84 atoms): 120 s on one shared H100.", "relaxations with a learned potential, and not DFT, 2 runs (84 to 92 atoms): 1 to 2 s each on one shared H100.", "rev-vdW-DF2 relaxation of a slab in our DFT code, 9 runs (84 to 92 atoms): 75 to 260 s each on 16 vCPUs (AMD EPYC, Intel Xeon).", "rev-vdW-DF2 single point on a slab in our DFT code, with a search for lower electronic states, 3 runs (84 to 92 atoms): 36 to 1,451 s each on 16 vCPUs (AMD EPYC, Intel Xeon).", "a search for a fragment's poses with the learned potential PET-MAD (72 atoms): 325 s on 16 vCPUs (AMD EPYC).", "a search for a fragment's poses among spectators with the learned potential PET-MAD (92 atoms): 427 s on 16 vCPUs (AMD EPYC).", "r²SCAN+rVV10 single point on a slab in our DFT code, with a search for lower electronic states, 2 runs (84 to 92 atoms): 167 to 217 s each on 16 vCPUs (AMD EPYC).", "optB88-vdW single point on a slab in our DFT code, with a search for lower electronic states, 2 runs (84 to 92 atoms): 94 to 100 s each on 16 vCPUs (AMD EPYC, Intel Xeon).", "RPBE single point on a slab in our DFT code, with a search for lower electronic states, 2 runs (84 to 92 atoms): 46 to 54 s each on 16 vCPUs (AMD EPYC).", "rev-vdW-DF2 force constants of an adsorbate by finite differences in our DFT code, 2 runs (92 atoms): 438 to 1,007 s each on 16 vCPUs (AMD EPYC, Intel Xeon)."]}